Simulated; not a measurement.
{"formula": "Hf4TiN5", "space_group": "I4/m", "property": "Bader charges", "method": {"name": "r²SCAN, with Bader's analysis of the density", "program": "our DFT code", "known_error": "In our tests on over 100 crystals, our DFT code's and VASP's mean charges of an element differed by 0.01 e in the median, and by about 0.3 e at most, in perchlorates, where our DFT code's match a calculation with all the electrons."}, "notes": ["A Bader charge is not an oxidation state: in a salt it's usually smaller, and in an alloy it also counts how the atoms share the space.", "Our own script averages the atoms' charges, and gives any maximum of the density on a bond between two like atoms of a non-metal or metalloid to those atoms.", "Electrons between the atoms, as in an electride, count as an atom's unless the density has a maximum there.", "The values leave out spin–orbit coupling."], "caution": "The crystal's structure or ground state is in some doubt; see the notes after the results.", "values": {"mean_charges_e": {"Hf": 2.08, "Ti": 1.63, "N": -1.99}, "mean_basin_volumes_Å3": {"Hf": 10.8, "Ti": 9.0, "N": 12.1}}, "structure": {"cell": {"a": 7.09, "c": 4.479}, "sites": [["Hf", "8h", 0.2015, 0.3961, 0], ["Ti", "2a", 0, 0, 0], ["N", "2b", 0, 0, 0.5], ["N", "8h", 0.0994, 0.6994, 0]], "relaxed_in": "r²SCAN", "starting_structure": "a calculated one from the Alexandria database"}, "ground_state": {"method": "r²SCAN", "program": "our DFT code", "energy_above_hull_meV_per_atom": 37, "magnetic_order": "ferromagnetic"}, "notes_on_the_results": {"notes": ["The remaining notes are on the crystal's structure and ground state.", "DFT often gives a metal weak moments that the real one lacks, so this one's may not be real."]}, "run_times": {"this_property": ["Our DFT code, r²SCAN single point with Bader charges (10 atoms, 768 k-points, spin-polarised): 26 s on 16 vCPUs (AMD EPYC)."]}}